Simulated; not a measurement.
{"formula": "BaNdMn2O6", "space_group": "P4/mmm", "property": "plasma frequency and Fermi velocity", "method": {"name": "r²SCAN+U (U = 1.7 eV on Mn)", "program": "Our DFT code and BoltzTraP2 26.3.1", "known_error": "In our tests on 28 metals, its plasma frequencies missed the measured ones by 13% in the median and were mostly too high, most of all in the magnets Fe and FeSn, at 1.7 and 2.6 times the measured."}, "notes": ["BoltzTraP2 interpolated the bands from 175 irreducible k-points. The sums over the Fermi surface are at 300 K, without spin–orbit coupling. The plasma frequency is Drude's, unscreened. All electrons are taken to have one mean free path λ, which isn't calculated. Correlations that make electrons heavier are left out.", "These figures depend on the U, and this method can leave a real Mott insulator metallic.", "These are the figures of the magnetic order that is given, and can change much with that order.", "The remaining notes are on the crystal's structure and ground state.", "Nd is calculated as trivalent, with its 4f electrons held in the core, so their moment and levels are left out. Its PAW file is pslibrary's, regenerated with an added f projector that was set by agreement with VASP.", "r²SCAN+U can choose the wrong magnetic order, or give one to a crystal that really has none."], "caution": "The crystal's structure or ground state is in some doubt; see the notes after the results.", "structure": {"cell": {"a": 3.892, "c": 7.787}, "sites": [["Ba", "1a", 0, 0, 0], ["Nd", "1b", 0, 0, 0.5], ["Mn", "2h", 0.5, 0.5, 0.2536], ["O", "1c", 0.5, 0.5, 0], ["O", "1d", 0.5, 0.5, 0.5], ["O", "4i", 0, 0.5, 0.273]], "relaxed_in": "r²SCAN+U (U = 1.7 eV on Mn)", "starting_structure": "a calculated one from the Materials Project"}, "values": {"plasma_frequency_eV": 3.55, "rms_fermi_velocity_1e5_m_per_s": 7.8, "resistivity_times_mean_free_path_1e-16_ohm_m2": 30.5, "lowest_plasma_frequency_eV": 3.52, "highest_plasma_frequency_eV": 3.6, "resistivity_times_mean_free_path_along_best_axis_1e-16_ohm_m2": 30.3, "resistivity_times_mean_free_path_along_worst_axis_1e-16_ohm_m2": 30.8, "spin_polarisation_of_current_percent": 100}, "ground_state": {"method": "r²SCAN+U", "program": "our DFT code", "energy_above_hull_meV_per_atom": 12, "magnetic_order_without_4f_moments": "ferromagnetic"}, "notes_on_the_results": {"notes": ["The plasma frequency is 3.52 eV in the ab plane and 3.60 along c, with a root mean square of 3.55.", "The resistivity times λ is 30.3 × 10⁻¹⁶ Ω m² in the ab plane and 30.8 along c, with a harmonic mean of 30.5.", "The mean plasma frequency is 3.55 eV for the majority spin and 0.00 eV for the minority spin, which add in squares. In these sums the two spins have 0.09 and 0.00 states per eV and atom. With one relaxation time, the current's spin polarisation is 100%, in favour of the majority spin.", "The remaining notes are on the crystal's structure and ground state.", "The Mn ions lie on a symmetry axis and, by a rough count from the net moment, may have their d level partly filled, and no run started from a Jahn–Teller distortion that alternates from ion to ion. So r²SCAN+U could have missed a gap that needs such a distortion, or an order of the orbitals or charges.", "The crystal comes out as a metal with its U, which suits insulators: a U favours moments, and an order of charges or orbitals that would open a gap can be missed."]}, "run_times": {"this_property": ["Our DFT code, r²SCAN+U single point with band energies, 3 runs (10 atoms, 1,024 k-points, spin-polarised): from 14 s (bands at 72 k-points) to 26 s (bands at 320 k-points) on 16 vCPUs (AMD EPYC), summing to 61 s.", "BoltzTraP2, band interpolation and Boltzmann transport, 2 runs (10 atoms, 4 bands): 14 s (175 irreducible k-points) and 15 s (72 irreducible k-points) on 4 vCPUs (AMD EPYC).", "Together these used 18 vCPU-minutes."]}}